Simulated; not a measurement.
{"formula": "CeCr(AsO4)2", "space_group": "P-3", "property": "band gap", "method": {"name": "HSE06, without phonons or spin–orbit coupling", "program": "dft", "known_error": "In our tests on 44 magnetic insulators of 3d metals, HSE06 missed the measured gap, mostly an edge of absorption, by 0.7 eV on average, and was usually too wide."}, "notes": ["Excitations within a partly filled d shell can absorb light far below this gap.", "The remaining notes are on the crystal's structure and ground state.", "r²SCAN+U can choose the wrong magnetic order, or give one to a crystal that really has none.", "With a U, an order of the d orbitals can distort a crystal far more than it really does."], "caution": "The crystal's structure or ground state is in some doubt; see the notes after the results.", "structure": {"cell": {"a": 5.051, "c": 6.92}, "sites": [["Ce", "1a", 0, 0, 0], ["Cr", "1b", 0, 0, 0.5], ["As", "2d", "1/3", "2/3", 0.2528], ["O", "2d", "1/3", "2/3", 0.0105], ["O", "6g", 0.0485, 0.3162, 0.3159]], "relaxed_in": "r²SCAN+U (U = 1 eV on Ce and 1 eV on Cr)", "starting_structure": "a calculated one from the Alexandria database"}, "values": {"band_gap_eV": 4.8, "gap_type": "direct", "valence_top_at": "L", "conduction_bottom_at": "L", "least_direct_gap_eV": 4.8, "sizes_of_the_largest_moments_within_atomic_spheres_μB": {"Cr": 2.44, "Ce": 0.97}}, "ground_state": {"method": "r²SCAN+U", "program": "dft", "energy_above_hull_meV_per_atom": 75, "band_gap_eV": 2.08, "magnetic_order": "ferromagnetic", "kind_of_order_is_decided_in_this_method": false}, "notes_on_the_results": {"notes": ["Both edges belong to the majority spin.", "The valence bands are as high at M, to within 0.01 eV.", "The remaining notes are on the crystal's structure and ground state.", "The crystal's relaxation moved far from the starting structure.", "The crystal's relaxation began in space group P-3m1 with 12 atoms in the primitive cell, and didn't keep that symmetry.", "The magnetic order is undecided, since the lowest states are too close to rank with confidence."]}, "run_times": {"this_property": ["HSE06 single point with band energies (12 atoms, 48 k-points, bands at 3 k-points, spin-polarised): 2.1 min on 16 vCPUs (Intel Xeon)."]}}